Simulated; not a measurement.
{"formula": "SrRhIr2Ga4", "space_group": "R-3m", "property": "Bader charges", "method": {"name": "r²SCAN, with Bader's analysis of the density", "program": "our DFT code", "known_error": "In our tests on over 100 crystals, our DFT code's and VASP's mean charges of an element differed by 0.01 e in the median, and by about 0.3 e at most, in perchlorates, where our DFT code's match a calculation with all the electrons."}, "notes": ["Sites are numbered by element in the order of the structure's list, and are given only where an element's atoms differ by 0.05 e or more.", "A Bader charge is not an oxidation state: in a salt it's usually smaller, and in an alloy it also counts how the atoms share the space.", "Our own script averages the atoms' charges, and gives any maximum of the density on a bond between two like atoms of a non-metal or metalloid to those atoms.", "Electrons between the atoms, as in an electride, count as an atom's unless the density has a maximum there.", "The values leave out spin–orbit coupling."], "values": {"mean_charges_e": {"Sr": 1.38, "Rh": -0.52, "Ir": -1.29, "Ga": 0.43}, "charges_of_unlike_sites_e": {"Ga1": 0.71, "Ga2": 0.14}, "mean_basin_volumes_Å3": {"Sr": 19.7, "Rh": 15.5, "Ir": 23.9, "Ga": 14.7}}, "structure": {"cell": {"a": 4.225, "c": 27.51}, "sites": [["Sr", "3a", 0, 0, 0], ["Rh", "3b", 0, 0, 0.5], ["Ir", "6c", 0, 0, 0.2313], ["Ga", "6c", 0, 0, 0.1334], ["Ga", "6c", 0, 0, 0.4081]], "relaxed_in": "r²SCAN", "starting_structure": "a calculated one from the Alexandria database"}, "ground_state": {"method": "r²SCAN", "program": "our DFT code", "energy_above_hull_meV_per_atom": 62, "magnetic_order": "none"}, "run_times": {"this_property": ["Our DFT code, r²SCAN single point with Bader charges (8 atoms, 722 k-points): 23 s on 4 vCPUs (AMD EPYC)."]}}